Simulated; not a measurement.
{"material": "Cmcm FeAl₆(100) on Fm-3m LaMg₃(110)", "family": "joints between two conductors", "design": {"substrate": "LaMg3", "film": "FeAl6", "fit": 1}, "method": "One abrupt interface between two stoichiometric slabs in vacuum, at 0 K, with the film strained to the substrate. Indices are on the axes of each space group's standard setting. Each crystal was relaxed beforehand in r²SCAN+rVV10 in VASP. The learned potential PET-MAD ranked its faces and endings, and with D3 chose the arrangement, and but for magnetic metals and some other magnets set the film's thinning and inner displacements and each slab's far face, which DFT holds as they are. r²SCAN+rVV10 in our DFT code (PAW, 480 eV, dipole correction) relaxed up to 6 Å on each side of the interface, and the same atoms of each slab alone, for up to three pairs of endings. The values are those of the pair with the highest work of separation less the cost of its two cuts, which is the potential's less what the bare slabs gain in DFT.", "check_against_measurements": {"summary": "The works were compared with published values for 30 pairs. The 6 pairs of solid elements, whose values rest on estimated surface energies, were 0.27 J/m² off (root mean square), but the 24 of a metal on a carbide, nitride or boride, mostly measured as liquid drops and then raised by 28% (the median by which the solid metals' calculated surface energies exceed their liquids' measured surface tensions), were 1.3 J/m² too high on average, and their differences hardly beat predicting none (1.15 against 1.26 J/m²). The work functions of 41 faces, nearly all of elements, were 0.31 eV off, and 0.11 eV too low on average. Works between other compounds, and the distance, are unchecked. About a fifth of the library was added after this comparison: most of its magnets, ordered alloys and semimetals, every crystal of over 24 atoms, and those with Pr, Nd or a noble gas.", "properties": {"work of separation": {"bar": "missed, with an error in a change of 1.18 J/m², against a bar of 0.45 and 1.44 for predicting no change", "least_change_taken_as_resolved": "1.45 J/m²"}, "contact potential": {"bar": "missed, with an error in a change of 0.41 eV, against a bar of 0.30 and 0.82 for predicting no change", "least_change_taken_as_resolved": "0.45 eV"}}}, "warnings": ["Nothing tests how far the two crystals would react in time, or whether this interface could be grown. Other faces, endings or oxygen contents can give very different values."], "caution": "Some of these results are doubtful; see the notes after them.", "substrate": {"formula": "LaMg3", "space_group": "Fm-3m", "lattice_lengths_A": [7.47, 7.47, 7.47], "face": "(110)", "cells_in_the_ending": 1, "outer_planes_before_relaxing": "LaMg₃, LaMg₃ at 2.6 Å", "on_the_relaxed_bare_face": "each element's outermost atom lies at a depth of 0.0 Å for Mg and 0.2 Å for La", "bare_work_function_eV": 3.64}, "film": {"formula": "FeAl6", "space_group": "Cmcm", "lattice_lengths_A": [7.368, 6.39, 8.665], "face": "(100)", "cells_in_the_ending": 1, "outer_planes_before_relaxing": "Al₄, Fe₂Al₄ at 1.3 Å, Al₄ at 2.7 Å", "on_the_relaxed_bare_face": "each element's outermost atom lies at a depth of 0.0 Å for Al and 1.3 Å for Fe", "note": "The lattice lengths are the unstrained crystal's, and the bare levels the strained film's.", "bare_work_function_eV": 4.0}, "fit": "3 cells of FeAl₆(100) on 4 of LaMg₃(110), with [011] along [1-10], in 157.8 Å² and 248 atoms; the film is strained by −0.5% and −4.6% in the plane and +1.6% along its normal", "values": {"work_of_separation_J_per_m2": 2.11, "shortest_distance_across_A": 2.7, "contact_potential_eV": 0.36}, "standard_errors": {}, "definitions": {"work_of_separation_J_per_m2": "The energy to part the interface into two relaxed slabs, with the film still strained.", "shortest_distance_across_A": "The shortest distance between an atom of the substrate and one of the film.", "contact_potential_eV": "The film's work function less the substrate's, on the bare faces that join."}, "search": ["the learned potential PET-MAD, with D3's dispersion, relaxed 32 placings, and has a work of separation of 2.23 J/m² for this one", "LaMg₃ ends, before relaxing and in one cell of its face, in LaMg₃, LaMg₃ at 2.6 Å", "FeAl₆ ends, before relaxing and in one cell of its face, in Al₄, Fe₂Al₄ at 1.3 Å, Al₄ at 2.7 Å"], "other_endings": [], "bonding": "shortest distance across 2.70 Å (Al–Mg, the film's atom first); contacts within 1.17 times their covalent radii and 0.7 Å of both atoms' shortest: Al–Mg 13.9 per nm² at 2.70–3.05 Å, Fe–Mg 0.6 per nm² at 2.84 Å, Al–La 10.8 per nm² at 2.97–3.62 Å, Fe–La 1.3 per nm² at 3.47–3.57 Å", "structure": {"cell_A": [[10.564, 0.0, 0.0], [0.0, 14.939, 0.0], [0.0, 0.0, 40.32]], "symbols": "La Mg Mg Mg La Mg Mg Mg La Mg Mg Mg La Mg Mg Mg La Mg Mg Mg La Mg Mg Mg La Mg Mg Mg La Mg Mg Mg La Mg Mg Mg La Mg Mg Mg La Mg Mg Mg La Mg Mg Mg La Mg Mg Mg La Mg Mg Mg La Mg Mg Mg La Mg Mg Mg La Mg Mg Mg La Mg Mg Mg La Mg Mg Mg La Mg Mg Mg Al Al Al Al Fe Fe Al Al Al Al Al Al Al Al Al Al Al Al Fe Fe Al Al Al Al Al Al Al Al Al Al Al Al Fe Fe Al Al Al Al Al Al Al Al Al Al Al Al Fe Fe Al Al Al Al Al Al Al Al Al Al Al Al Fe Fe Al Al Al Al Al Al Al Al Al Al Al Al Fe Fe Al Al Al Al Al Al Al Al Al Al Al Al Fe Fe Al Al Al Al Al Al Al Al Al Al Al Al Fe Fe Al Al Al Al Al Al Al Al Al Al Al Al Fe Fe Al Al Al Al Al Al Al Al Al Al Al Al Fe Fe Al Al Al Al Al Al Al Al Al Al Al Al Fe Fe Al Al Al Al Al Al Al Al Al Al Al Al Fe Fe Al Al Al Al Al Al Al Al", "substrate_atoms": 80, "positions_from_the_learned_potential_A": [[10.55, 14.94, 6.98], [10.56, 3.73, 7.16], [2.63, 1.95, 6.83], [2.63, 5.51, 6.83], [2.64, 3.74, 9.51], [2.64, 14.94, 9.53], [10.56, 5.62, 9.6], [10.56, 1.85, 9.6], [0.0, 0.0, 12.17], [0.0, 3.73, 12.17], [2.64, 1.87, 12.17], [2.64, 5.6, 12.17], [2.59, 3.61, 14.94], [2.56, 14.92, 14.63], [0.02, 5.55, 14.73], [10.45, 1.9, 14.74], [0.06, 14.67, 17.23], [10.35, 3.66, 17.42], [2.56, 3.25, 18.56], [3.03, 6.02, 17.26], [10.55, 7.47, 6.98], [10.56, 11.2, 7.16], [2.63, 9.42, 6.83], [2.63, 12.98, 6.83], [2.64, 11.21, 9.51], [2.64, 7.47, 9.53], [10.56, 13.09, 9.6], [10.56, 9.32, 9.6], [0.0, 7.47, 12.17], [0.0, 11.2, 12.17], [2.64, 9.34, 12.17], [2.64, 13.07, 12.17], [2.84, 11.25, 14.72], [2.57, 7.5, 14.67], [0.1, 12.94, 14.58], [0.04, 9.35, 14.84], [0.01, 7.21, 17.56], [0.38, 11.25, 17.16], [2.84, 9.22, 17.4], [3.11, 12.23, 17.82], [5.27, 14.94, 6.98], [5.28, 3.73, 7.16], [7.91, 1.95, 6.83], [7.92, 5.51, 6.83], [7.92, 3.74, 9.51], [7.92, 14.94, 9.53], [5.28, 5.62, 9.6], [5.28, 1.85, 9.6], [5.28, 0.0, 12.17], [5.28, 3.73, 12.17], [7.92, 1.87, 12.17], [7.92, 5.6, 12.17], [7.85, 3.81, 14.87], [8.01, 14.92, 14.74], [5.23, 5.83, 14.95], [5.33, 1.68, 14.9], [3.85, 0.39, 17.88], [5.12, 3.76, 17.06], [7.42, 1.7, 17.56], [7.56, 4.95, 18.07], [5.27, 7.47, 6.98], [5.28, 11.2, 7.16], [7.91, 9.42, 6.83], [7.92, 12.98, 6.83], [7.92, 11.21, 9.51], [7.92, 7.47, 9.53], [5.28, 13.09, 9.6], [5.28, 9.32, 9.6], [5.28, 7.47, 12.17], [5.28, 11.2, 12.17], [7.92, 9.34, 12.17], [7.92, 13.07, 12.17], [7.91, 11.33, 14.75], [8.01, 7.49, 14.81], [5.32, 13.4, 15.18], [5.35, 9.14, 14.87], [5.88, 7.82, 18.03], [5.63, 11.04, 17.15], [8.49, 9.7, 17.38], [7.48, 13.36, 17.7], [6.28, 8.02, 33.45], [0.77, 7.72, 33.45], [0.0, 10.36, 33.49], [3.53, 7.88, 33.49], [1.91, 9.32, 32.11], [5.14, 6.42, 32.1], [2.01, 11.65, 32.46], [5.03, 4.1, 32.45], [2.98, 5.54, 32.46], [4.06, 10.21, 32.45], [10.56, 10.36, 30.91], [3.52, 7.88, 30.91], [0.74, 7.67, 30.8], [6.31, 8.07, 30.8], [4.53, 5.56, 29.9], [2.51, 10.19, 29.9], [8.81, 7.87, 29.83], [1.76, 5.38, 29.83], [0.12, 6.8, 28.49], [6.93, 8.94, 28.49], [0.21, 9.14, 28.49], [6.83, 6.6, 28.49], [4.75, 8.07, 28.49], [2.3, 7.67, 28.49], [8.8, 7.87, 27.17], [1.77, 5.39, 27.17], [2.5, 10.15, 27.11], [4.56, 5.59, 27.11], [6.32, 8.09, 26.12], [0.73, 7.66, 26.12], [0.01, 10.36, 26.07], [3.52, 7.87, 26.07], [1.87, 9.31, 24.77], [5.16, 6.45, 24.82], [2.0, 11.63, 24.76], [5.12, 4.11, 24.73], [3.0, 5.55, 24.8], [4.07, 10.13, 24.67], [10.56, 10.55, 23.45], [3.34, 7.78, 23.47], [0.59, 7.86, 23.32], [6.08, 8.17, 23.38], [4.56, 5.56, 22.47], [2.51, 10.1, 22.35], [8.63, 7.8, 22.32], [1.86, 5.73, 22.3], [0.08, 7.0, 21.1], [6.72, 8.94, 21.18], [10.44, 9.43, 21.02], [6.66, 6.61, 20.85], [4.5, 7.99, 21.1], [2.05, 8.1, 20.18], [8.57, 8.03, 19.71], [1.66, 5.54, 19.74], [1.8, 10.72, 19.8], [4.51, 5.43, 19.7], [9.81, 13.0, 33.45], [4.29, 12.7, 33.45], [3.52, 0.4, 33.49], [7.05, 12.86, 33.49], [5.43, 14.3, 32.11], [8.66, 11.4, 32.1], [5.53, 1.69, 32.46], [8.55, 9.08, 32.45], [6.5, 10.52, 32.46], [7.58, 0.25, 32.45], [3.52, 0.4, 30.91], [7.05, 12.86, 30.91], [4.26, 12.65, 30.8], [9.83, 13.05, 30.8], [8.05, 10.54, 29.9], [6.03, 0.23, 29.9], [1.77, 12.85, 29.83], [5.28, 10.36, 29.83], [3.64, 11.78, 28.49], [10.45, 13.92, 28.49], [3.73, 14.12, 28.49], [10.36, 11.58, 28.49], [8.27, 13.05, 28.49], [5.82, 12.65, 28.49], [1.76, 12.85, 27.17], [5.29, 10.37, 27.17], [6.02, 0.19, 27.11], [8.08, 10.57, 27.11], [9.84, 13.07, 26.12], [4.25, 12.64, 26.12], [3.53, 0.4, 26.07], [7.05, 12.85, 26.07], [5.38, 14.29, 24.79], [8.65, 11.44, 24.78], [5.54, 1.67, 24.8], [8.63, 9.1, 24.72], [6.5, 10.52, 24.77], [7.62, 0.13, 24.73], [3.56, 0.59, 23.45], [6.84, 12.75, 23.46], [4.07, 12.76, 23.34], [9.59, 13.13, 23.3], [8.09, 10.57, 22.39], [6.08, 0.19, 22.51], [1.44, 12.64, 22.19], [5.34, 10.69, 22.14], [3.47, 11.92, 21.05], [10.24, 13.97, 21.09], [3.83, 14.22, 21.07], [9.85, 11.93, 19.8], [7.84, 13.14, 21.06], [5.39, 12.68, 19.69], [1.64, 13.43, 19.74], [4.54, 10.16, 19.69], [6.08, 0.26, 19.87], [7.33, 10.72, 19.74], [2.76, 3.04, 33.45], [7.81, 2.74, 33.45], [7.04, 5.38, 33.49], [0.0, 2.9, 33.49], [8.95, 4.34, 32.11], [1.62, 1.44, 32.1], [9.05, 6.67, 32.46], [1.51, 14.06, 32.45], [10.02, 0.56, 32.46], [0.54, 5.23, 32.45], [7.04, 5.38, 30.91], [0.0, 2.9, 30.91], [7.79, 2.69, 30.8], [2.79, 3.09, 30.8], [1.01, 0.58, 29.9], [9.56, 5.21, 29.9], [5.29, 2.89, 29.83], [8.8, 0.4, 29.83], [7.17, 1.82, 28.49], [3.41, 3.96, 28.49], [7.25, 4.16, 28.49], [3.31, 1.62, 28.49], [1.23, 3.09, 28.49], [9.34, 2.69, 28.49], [5.28, 2.89, 27.17], [8.81, 0.41, 27.17], [9.54, 5.17, 27.11], [1.04, 0.62, 27.11], [2.79, 3.11, 26.12], [7.77, 2.68, 26.12], [7.05, 5.38, 26.07], [0.0, 2.89, 26.07], [8.91, 4.34, 24.77], [1.63, 1.48, 24.8], [9.06, 6.67, 24.8], [1.61, 14.06, 24.7], [10.05, 0.55, 24.78], [0.57, 5.14, 24.74], [7.07, 5.54, 23.45], [10.41, 2.81, 23.47], [7.67, 2.79, 23.38], [2.59, 3.2, 23.38], [1.05, 0.54, 22.45], [9.64, 5.21, 22.49], [5.14, 2.81, 22.31], [8.9, 0.66, 22.25], [7.16, 1.89, 21.17], [3.25, 4.02, 21.18], [7.19, 4.19, 21.04], [3.07, 1.7, 20.88], [0.94, 3.36, 21.13], [9.13, 2.78, 20.11], [5.27, 2.79, 19.69], [8.71, 0.25, 19.65], [9.5, 5.37, 19.89], [0.72, 1.0, 19.88]], "relaxed_positions_A": [[10.55, 14.94, 6.98], [10.56, 3.73, 7.16], [2.63, 1.95, 6.83], [2.63, 5.51, 6.83], [2.64, 3.74, 9.51], [2.64, 14.94, 9.53], [10.56, 5.62, 9.6], [10.56, 1.85, 9.6], [0.0, 0.0, 12.17], [0.0, 3.73, 12.17], [2.64, 1.87, 12.17], [2.64, 5.6, 12.17], [2.6, 3.65, 14.92], [2.57, 14.94, 14.65], [0.01, 5.61, 14.8], [10.5, 1.88, 14.74], [0.05, 14.85, 17.34], [10.36, 3.72, 17.41], [2.54, 3.23, 18.62], [3.01, 6.0, 17.32], [10.55, 7.47, 6.98], [10.56, 11.2, 7.16], [2.63, 9.42, 6.83], [2.63, 12.98, 6.83], [2.64, 11.21, 9.51], [2.64, 7.47, 9.53], [10.56, 13.09, 9.6], [10.56, 9.32, 9.6], [0.0, 7.47, 12.17], [0.0, 11.2, 12.17], [2.64, 9.34, 12.17], [2.64, 13.07, 12.17], [2.78, 11.27, 14.76], [2.61, 7.51, 14.72], [0.08, 13.04, 14.67], [0.06, 9.32, 14.9], [0.04, 7.29, 17.65], [0.34, 11.36, 17.24], [2.84, 9.23, 17.42], [3.12, 12.21, 17.9], [5.27, 14.94, 6.98], [5.28, 3.73, 7.16], [7.91, 1.95, 6.83], [7.92, 5.51, 6.83], [7.92, 3.74, 9.51], [7.92, 14.94, 9.53], [5.28, 5.62, 9.6], [5.28, 1.85, 9.6], [5.28, 0.0, 12.17], [5.28, 3.73, 12.17], [7.92, 1.87, 12.17], [7.92, 5.6, 12.17], [7.87, 3.77, 14.91], [7.99, 14.93, 14.78], [5.25, 5.83, 14.99], [5.29, 1.67, 14.94], [3.75, 0.35, 17.93], [5.1, 3.74, 17.13], [7.4, 1.68, 17.65], [7.57, 4.95, 18.09], [5.27, 7.47, 6.98], [5.28, 11.2, 7.16], [7.91, 9.42, 6.83], [7.92, 12.98, 6.83], [7.92, 11.21, 9.51], [7.92, 7.47, 9.53], [5.28, 13.09, 9.6], [5.28, 9.32, 9.6], [5.28, 7.47, 12.17], [5.28, 11.2, 12.17], [7.92, 9.34, 12.17], [7.92, 13.07, 12.17], [7.97, 11.27, 14.77], [8.01, 7.48, 14.85], [5.33, 13.35, 15.17], [5.36, 9.18, 14.88], [5.89, 7.82, 18.1], [5.64, 11.06, 17.2], [8.49, 9.73, 17.47], [7.59, 13.27, 17.79], [6.27, 8.01, 33.57], [0.75, 7.71, 33.58], [-0.01, 10.35, 33.62], [3.51, 7.87, 33.62], [1.9, 9.31, 32.23], [5.12, 6.41, 32.23], [2.0, 11.64, 32.58], [5.01, 4.09, 32.58], [2.97, 5.53, 32.58], [4.04, 10.2, 32.58], [10.55, 10.35, 31.04], [3.51, 7.87, 31.04], [0.73, 7.66, 30.93], [6.3, 8.06, 30.93], [4.51, 5.55, 30.03], [2.5, 10.18, 30.03], [8.8, 7.86, 29.95], [1.75, 5.37, 29.95], [0.11, 6.79, 28.62], [6.92, 8.93, 28.62], [0.2, 9.13, 28.61], [6.82, 6.59, 28.62], [4.74, 8.06, 28.61], [2.29, 7.66, 28.62], [8.79, 7.86, 27.3], [1.75, 5.38, 27.3], [2.48, 10.14, 27.24], [4.55, 5.58, 27.24], [6.3, 8.08, 26.25], [0.72, 7.65, 26.25], [-0.01, 10.35, 26.19], [3.51, 7.86, 26.19], [1.86, 9.3, 24.9], [5.14, 6.43, 24.94], [2.01, 11.62, 24.85], [5.1, 4.1, 24.83], [2.99, 5.54, 24.89], [4.06, 10.11, 24.76], [10.56, 10.53, 23.55], [3.35, 7.77, 23.56], [0.63, 7.84, 23.41], [6.08, 8.13, 23.46], [4.55, 5.56, 22.56], [2.5, 10.1, 22.41], [8.64, 7.8, 22.42], [1.86, 5.71, 22.39], [0.08, 6.97, 21.21], [6.74, 8.91, 21.28], [10.51, 9.38, 21.13], [6.66, 6.6, 20.94], [4.51, 7.97, 21.18], [2.09, 8.06, 20.18], [8.58, 8.07, 19.8], [1.66, 5.52, 19.82], [1.78, 10.65, 19.79], [4.5, 5.44, 19.77], [9.79, 12.99, 33.57], [4.28, 12.69, 33.58], [3.51, 0.39, 33.62], [7.03, 12.85, 33.62], [5.42, 14.29, 32.23], [8.65, 11.39, 32.23], [5.52, 1.68, 32.58], [8.53, 9.07, 32.58], [6.49, 10.51, 32.58], [7.57, 0.24, 32.58], [3.51, 0.39, 31.04], [7.03, 12.85, 31.04], [4.25, 12.64, 30.93], [9.82, 13.04, 30.93], [8.04, 10.53, 30.03], [6.02, 0.22, 30.03], [1.75, 12.84, 29.95], [5.27, 10.35, 29.95], [3.63, 11.77, 28.62], [10.44, 13.91, 28.62], [3.72, 14.11, 28.61], [10.34, 11.57, 28.62], [8.26, 13.04, 28.61], [5.81, 12.64, 28.62], [1.75, 12.84, 27.3], [5.28, 10.35, 27.3], [6.0, 0.18, 27.24], [8.07, 10.56, 27.24], [9.82, 13.06, 26.25], [4.24, 12.62, 26.25], [3.51, 0.39, 26.19], [7.03, 12.84, 26.19], [5.37, 14.27, 24.91], [8.63, 11.44, 24.9], [5.53, 1.66, 24.87], [8.61, 9.1, 24.83], [6.49, 10.51, 24.85], [7.59, 0.13, 24.82], [3.54, 0.55, 23.53], [6.84, 12.75, 23.56], [4.09, 12.76, 23.39], [9.59, 13.11, 23.4], [8.1, 10.56, 22.47], [6.05, 0.17, 22.57], [1.45, 12.65, 22.27], [5.34, 10.67, 22.21], [3.46, 11.9, 21.08], [10.23, 13.96, 21.21], [3.78, 14.21, 21.12], [9.85, 11.83, 20.03], [7.83, 13.12, 21.15], [5.42, 12.67, 19.78], [1.55, 13.36, 19.77], [4.54, 10.15, 19.74], [6.03, 0.26, 19.92], [7.33, 10.7, 19.82], [2.75, 3.03, 33.57], [7.8, 2.73, 33.58], [7.03, 5.37, 33.62], [-0.01, 2.89, 33.62], [8.94, 4.33, 32.23], [1.6, 1.43, 32.23], [9.04, 6.66, 32.58], [1.49, 14.05, 32.58], [10.01, 0.55, 32.58], [0.52, 5.22, 32.58], [7.03, 5.37, 31.04], [-0.01, 2.89, 31.04], [7.77, 2.68, 30.93], [2.78, 3.08, 30.93], [0.99, 0.57, 30.03], [9.54, 5.2, 30.03], [5.27, 2.88, 29.95], [8.79, 0.39, 29.95], [7.15, 1.81, 28.62], [3.4, 3.95, 28.62], [7.24, 4.15, 28.61], [3.3, 1.61, 28.62], [1.22, 3.08, 28.61], [9.33, 2.68, 28.62], [5.27, 2.88, 27.3], [8.8, 0.4, 27.3], [9.53, 5.16, 27.24], [1.02, 0.6, 27.24], [2.78, 3.1, 26.25], [7.76, 2.67, 26.25], [7.04, 5.37, 26.19], [-0.01, 2.88, 26.19], [8.9, 4.33, 24.9], [1.61, 1.46, 24.91], [9.04, 6.66, 24.89], [1.6, 14.05, 24.8], [10.02, 0.54, 24.89], [0.55, 5.14, 24.84], [7.05, 5.51, 23.54], [10.4, 2.81, 23.57], [7.69, 2.78, 23.45], [2.59, 3.18, 23.46], [1.03, 0.54, 22.57], [9.61, 5.19, 22.56], [5.15, 2.83, 22.4], [8.88, 0.66, 22.34], [7.15, 1.88, 21.23], [3.24, 4.01, 21.26], [7.23, 4.17, 21.1], [3.07, 1.69, 20.97], [0.92, 3.33, 21.22], [9.14, 2.75, 20.08], [5.25, 2.8, 19.76], [8.67, 0.23, 19.75], [9.51, 5.36, 19.94], [0.72, 0.94, 20.04]], "largest_force_eV_per_A": 0.037}, "notes_on_the_results": {"warnings": ["The joined cell has rearranged, moving an atom of Mg in LaMg₃ by 1.8 Å and an atom of Al in FeAl₆ by 1.4 Å, and another search could end elsewhere."]}, "run_times": ["structure search with the learned potential PET-MAD and D3 (248 atoms): 610 s on 16 vCPUs (AMD EPYC).", "r²SCAN+rVV10 relaxation of a slab in our DFT code, 3 runs (80 to 248 atoms): 165 to 1,160 s each on 16 vCPUs (AMD EPYC).", "r²SCAN+rVV10 single point of a slab in our DFT code, 3 runs (80 to 248 atoms): 90 to 336 s each on 16 vCPUs (AMD EPYC, Intel Xeon)."]}